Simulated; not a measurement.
{"formula": "Cu3VTe2Se2", "space_group": "Cmm2", "property": "relaxed structure and formation energy", "method": {"name": "r²SCAN", "program": "dft", "known_error": "On compounds other than oxides and halides in our tests, it missed measured formation enthalpies by 0.06 eV per atom and volumes by 1.6% on average. Its competing phases and elements may have used any of our builds. Put on one zero, their energies agreed within 0.13 meV per atom in nine of ten, but about one magnetic run in fifty ended in another state."}, "notes": ["A learned potential took the relaxation's first steps, and DFT finished it. No distortion of lower symmetry was looked for, except any that an order of spins or orbitals brings, so the crystal may be unstable against one.", "The values with spin–orbit coupling rest on a further run, with no atom moved. All the others leave it out.", "The hull is built from a list of measured and predicted phases of these elements, in the same method. Most of those were relaxed by a learned potential and then loosely by DFT, which in a few left the potential's cell as it was.", "In our tests the cohesive energies of 22 transition metals missed by 0.4 eV per atom on average, and a compound carries its elements' errors in proportion.", "A label such as Cu1 counts that element's sites, in the structure's order.", "The formation energy is relative to fcc Cu, bcc V, trigonal Te and trigonal Se.", "Our list of phases has no other structure of this formula, so none was compared.", "The relaxed crystal is itself among the listed phases, one from the Materials Project.", "r²SCAN puts Cu's and Ag's filled d levels too high, so such a compound's gap is typically 0.6 to 1.1 eV too narrow, and can close."], "caution": "Some of these results are doubtful; see the notes after them.", "structure": {"cell": {"a": 8.005, "b": 8.27, "c": 5.734}, "sites": [["Cu", "2a", 0, 0, 0], ["Cu", "4c", 0.25, 0.25, 0.4843], ["V", "2a", 0, 0, 0.4897], ["Te", "4d", 0.2613, 0, 0.7469], ["Se", "4e", 0, 0.2317, 0.2541]], "relaxed_in": "r²SCAN", "before_relaxation": {"source": "a calculated one from the Materials Project", "space_group": "Cmm2", "cell": {"a": 8.055, "b": 8.267, "c": 5.76}, "sites": [["Cu", "2a", 0, 0, 0], ["Cu", "4c", 0.25, 0.25, 0.481], ["V", "2a", 0, 0, 0.4878], ["Te", "4d", 0.2608, 0, 0.7461], ["Se", "4e", 0, 0.2344, 0.2514]]}}, "values": {"formation_energy_eV_per_atom": -0.438, "energy_above_hull_meV_per_atom": 2, "cohesive_energy_eV_per_atom": 3.68, "band_gap_eV": 0.7, "gap_is_direct": false, "least_direct_gap_eV": 1.12, "density_g_per_cm3": 5.73, "volume_Å3_per_atom": 23.72, "magnetic_order": "none", "formation_energy_with_spin_orbit_eV_per_atom": -0.433, "band_gap_with_spin_orbit_eV": 0.65, "least_direct_gap_with_spin_orbit_eV": 1.11, "dimensions_of_bonding": 3, "is_polar": true, "nearest_neighbours_Å": {"V–Se": 2.34, "Cu–Se": 2.4, "Cu–Te": 2.55}, "neighbours": {"Cu1": "2 Se at 2.41 Å, 2 Te at 2.55 Å and 2 V at 2.81 and 2.93 Å [CuSe₂Te₂ tetrahedron]", "Cu2": "2 Se at 2.40 Å, 2 Te at 2.56 Å and 2 V at 2.88 Å [CuSe₂Te₂ tetrahedron]", "V": "2 Se at 2.34 Å, 2 Te at 2.56 Å and 6 Cu (1 at 2.81, 4 at 2.88 and 1 at 2.93 Å) [VSe₂Te₂ tetrahedron]", "Te": "3 Cu (1 at 2.55 and 2 at 2.56 Å) and 1 V at 2.56 Å", "Se": "1 V at 2.34 Å and 3 Cu (2 at 2.40 and 1 at 2.41 Å)"}, "shortest_distances_of_other_pairs_Å": {"Cu–Cu": 4.0}, "lowest_mixture_of_other_formulas": [{"formula": "Cu3VSe4", "space_group": "P-43m", "share_of_atoms": 0.5, "formation_energy_eV_per_atom": -0.576, "structure_is_from": "the Materials Project"}, {"formula": "Cu3VTe4", "space_group": "P-43m", "share_of_atoms": 0.5, "formation_energy_eV_per_atom": -0.304, "structure_is_from": "the Materials Project"}], "energy_above_that_mixture_meV_per_atom": 2}, "notes_on_the_results": {"notes": ["With a gap as narrow as this crystal's, r²SCAN can put the wrong valley lowest, as it does in Ge.", "Through its 2 Te and 2 Se, each Cu shares edges with 2 V, and corners with 8 Cu (Cu–Se/Te–Cu 108 to 113°). Through its 2 Te and 2 Se, V shares edges with 6 Cu.", "No lower state came from starting with parallel spins.", "The band gap is indirect, from the zone-boundary point k = (0, 1, 0.5) to the zone-boundary point k = (0, 0, 0.5). The least direct gap lies at a point near k = (0, 1, 0.11). Here k is in the reciprocal axes of the conventional cell."]}, "run_times": {"relaxation_and_ground_state": ["r²SCAN single point, 6 runs (8 atoms): from 9 s (54 k-points, light settings) to 34 s (48 k-points, spin-polarised) on 4 vCPUs (AMD EPYC), summing to 2.0 min.", "r²SCAN relaxation (8 atoms, 96 k-points, 5 steps): 38 s on 4 vCPUs (AMD EPYC).", "r²SCAN single point with band energies, 2 runs (8 atoms, 128 k-points): 23 s (bands at 21 k-points) and 52 s (bands at 123 k-points) on 4 vCPUs (AMD EPYC).", "r²SCAN+SOC single point with band energies (8 atoms, 54 k-points, bands at 11 k-points): 56 s on 4 vCPUs (AMD EPYC).", "Together these used 19 vCPU-minutes."]}}